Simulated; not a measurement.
{"formula": "Pd14CuAg", "space_group": "Amm2", "property": "magnetic ground state among collinear orders", "method": {"name": "r²SCAN", "program": "dft", "known_error": "On metals with no moment on V to Ni or in an f shell in our tests, it told rightly whether a magnet has a net moment or is an antiferromagnet in 4 of 7, gave moments to 7 of 18 that have no magnetic order, and made weak magnets' moments several times too large. Its competing phases and elements may have used any of our builds. Put on one zero, their energies agreed within 0.13 meV per atom in nine of ten, but about one magnetic run in fifty ended in another state."}, "notes": ["The moments are spins alone, and a site's is that within a sphere whose radius is about 0.4 of its atom's shortest bond.", "A label such as Pd1 counts that element's sites, in the structure's order."], "caution": "Some of these results are doubtful; see the notes after them.", "values": {"magnetic_order": "ferromagnetic", "kind_of_order_is_decided_in_this_method": true, "net_moment_μB_per_formula_unit": 4.75, "magnetisation_T": 0.23, "site_moments_μB": {"Pd1": 0.41, "Pd2": 0.41, "Pd3": 0.35, "Pd4": 0.35, "Pd5": 0.43, "Pd6": 0.28, "Pd7": 0.33}, "spin_polarisation_at_fermi_level_percent": -56, "list_of_orders": [{"order": "parallel spins", "energy_meV_per_magnetic_atom": 0}, {"order": "spins opposed in all of the Pd4–Pd4 pairs at 4.45 Å (0.3 μB on only 6/7 of the Pd)", "energy_meV_per_magnetic_atom": 4.6}, {"order": "no moments", "energy_meV_per_magnetic_atom": 8.8}]}, "structure": {"cell": {"a": 9.078, "b": 5.496, "c": 9.571}, "sites": [["Pd", "2a", 0, 0, 0], ["Pd", "2a", 0, 0, 0.4992], ["Pd", "4c", 0.2486, 0, 0.6641], ["Pd", "4c", 0.2549, 0, 0.1661], ["Pd", "4d", 0, 0.2493, 0.2497], ["Pd", "4e", 0.5, 0.249, 0.5776], ["Pd", "8f", 0.252, 0.2477, 0.4145], ["Cu", "2b", 0.5, 0, 0.3288], ["Ag", "2b", 0.5, 0, 0.8274]], "relaxed_in": "r²SCAN", "starting_structure": "a calculated one from the Alexandria database"}, "ground_state": {"method": "r²SCAN", "program": "dft", "energy_above_hull_meV_per_atom": 24}, "notes_on_the_results": {"notes": ["By their coarse meshes of k-points, the list's energies can be several meV off.", "The polarisation is averaged over about 0.1 eV, and is negative since it favours the minority spin.", "DFT often gives a metal weak moments that the real one lacks, so this one's may not be real.", "This is the lowest state found from 51 collinear starts. The list's distances and energies, per Pd, are from rougher runs with fewer k-points, on the structure relaxed from parallel spins. With the two compared states relaxed and with the full k-points, the best other state lies 4.3 meV per Pd higher."]}}